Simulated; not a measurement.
{"formula": "Hf2InAl", "space_group": "P4/mmm", "property": "optical response and colour of a metal", "method": {"name": "r²SCAN", "program": "dft", "known_error": "In our tests on 21 metals, its reflectance near 633 nm missed the measured one by 4 percentage points in the median, but by 19 to 28 in copper, TiN and AuAl₂, and in an earlier test by 38 in VN."}, "notes": ["The spectrum is that of independent particles, without local fields or spin–orbit coupling. The free electrons' damping isn't calculated, but taken as 0.1 eV. The transitions between bands are smeared by 0.1 eV, and their lifetimes, which would smooth peaks and dips, are left out.", "A reflectance is a flat surface's at normal incidence, and the colour is that of its mirror reflection in daylight. They and ε are means over polarisations. The film is free-standing and has that mean ε, and the sunlight is AM1.5G. The sphere is far smaller than the wavelength, and a value for a range is a mean over photon energy.", "The lowest plasmon is taken as the first energy at which ε₁ rises through zero with an ε₂ under 2, or under 5 if that zero is sharp. The strongest peak of energy loss can lie far higher. Over 8 eV ε₁ often grazes zero, so the plasmon can be many eV wide, and another zero could have counted. Its energy hasn't been tested against measurement."], "structure": {"cell": {"a": 3.034, "c": 8.667}, "sites": [["Hf", "2g", 0, 0, 0.2702], ["In", "1c", 0.5, 0.5, 0], ["Al", "1d", 0.5, 0.5, 0.5]], "relaxed_in": "r²SCAN", "starting_structure": "a calculated one from the Alexandria database"}, "values": {"unscreened_plasma_energy_of_free_electrons_eV": 4.92, "least_unscreened_plasma_energy_over_polarisations_eV": 2.88, "polarisation_of_plasmon_and_onset": "across c", "lowest_plasmon_eV": 16.13, "interband_onset_eV": null, "reflectance_percent": {"450 nm": 48, "550 nm": 47, "633 nm": 49, "650 nm": 50}, "permittivity_at_633_nm": {"ε1": 0.5, "ε2": 16}, "interband_ε2": {"0.5 eV": 35, "0.75 eV": 33, "1 eV": 28, "1.25 eV": 26, "1.5 eV": 22, "2 eV": 16, "3 eV": 15, "5 eV": 11}, "colour_CIELAB": {"L*": 74, "a*": 2, "b*": 0, "C*": 2}, "sunlight_absorbed_by_an_opaque_piece_percent": 43, "daylight_through_a_10_nm_film_percent": 28, "width_of_hyperbolic_range_eV": 0.0, "absorption_of_a_small_sphere_in_water_um2_per_um3": {"400 to 700 nm": 15, "700 to 1350 nm": 6.1}, "mean_interband_ε2_from_800_to_2500_nm": 29}, "ground_state": {"method": "r²SCAN", "program": "dft", "energy_above_hull_meV_per_atom": 26, "magnetic_order": "none"}, "notes_on_the_results": {"notes": ["The free electrons' plasma energy is 4.92 eV (5.7 across c and 2.9 along c). The plasmon is given for light polarised across c, where the crystal conducts best. That polarisation's ε₁ first rises through zero at 1.77 eV, but with an ε₂ of 16 that is too damped to count as a plasmon. The lowest zero that is sharp, or has little loss, is the plasmon at 16.13 eV.", "For light polarised across c, the ε₂ of the transitions between bands is already over 1 at 0.3 eV, the lowest energy that is looked at, so no onset is given. A clear window, in which it stays under 1 just above the plasmon, is looked for only where the plasmon lies under 5 eV.", "At 633 nm, by axis, ε is 1.7 + 15i across c and −1.9 + 18i along c. Depending on the polarisation, it reflects 47% across c and 54% along c, a contrast of 7 points.", "The absorption of a small sphere of it in water has no strong, clear peak between 0.5 and 5 eV, but rises to 47 μm² per μm³ by 5 eV. The sphere's plasmon needs ε₁ near −3.5 and a small ε₂.", "From 0.40 eV to 1.33 eV, ε₁ is negative for one polarisation and positive for another, and that is the widest of several such stretches. But to count as hyperbolic it has to be larger in size than ε₂ in both, and no such range is 0.05 eV wide. Within that stretch it comes nearest at 0.68 eV, where ε is −52 + 46i across c and 28 + 31i along c."]}, "run_times": {"this_property": ["r²SCAN single point with independent-particle optics (4 atoms, 726 k-points, 363-point k-mesh for the optics, 69 bands, k·p interpolation between the k-points): 36 s on 4 vCPUs (AMD EPYC)."]}}